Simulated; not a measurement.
{"formula": "Sr2RhPt", "space_group": "Amm2", "property": "orbital make-up of the electronic states", "method": {"name": "r²SCAN, with Löwdin's projections of the states", "program": "our DFT code", "known_error": "In our tests on 61 crystals, our DFT code and VASP agreed within 0.05 eV on a centre and 1 point on a share nine times in ten, but another choice of orbitals often changes a share by 10 to 60% of itself, and typically moves a centre by 0.1 eV, or by 0.3 for an early metal's d and 0.7 for a metal's p."}, "notes": ["Our DFT code projects the states on free atoms' orbitals, made orthogonal by Löwdin's method, and our own script averages over energy, so counts and shares are approximate.", "A shell's centre is the mean energy of the middle 80% of its filled states, over all its element's atoms, and its marks are the means around their 10% and 90% points. Its count includes its share of the bonds, so a formally empty shell has one too.", "Energies are from the Fermi level, and states are counted down to −12 eV. A shell may have gaps between its marks, so its centre is a mean and needn't be a level. Weight in a distant band can pull a mark far out, and the centre too.", "Densities of states are of both spins, and are converged to about 5%, except beside narrow peaks and in dips. Those at the Fermi level are averaged over about 0.1 eV, so beside a steep edge they take in its tail.", "The rest of the states lies in shells that aren't named, such as most elements' outer s, or in no orbital, as between the atoms. Most metals' empty p shells aren't projected on, so their neighbours' counts and shares take in part of that weight.", "The empty d shell of Sr is projected on for the shares, and not for the counts.", "The d shell of Sr is wide enough to take in part of the neighbours' states, so its weight at the Fermi level can be too high.", "These states are calculated without spin–orbit coupling, which would split Pt 5d."], "structure": {"cell": {"a": 4.624, "b": 4.6, "c": 10.434}, "sites": [["Sr", "2a", 0, 0, 0], ["Sr", "2b", 0.5, 0, 0.2874], ["Rh", "2a", 0, 0, 0.6853], ["Pt", "2b", 0.5, 0, 0.594]], "relaxed_in": "r²SCAN", "starting_structure": "a calculated one from the Alexandria database"}, "values": {"filled_shells": {"Rh 4d": {"electrons_per_atom": 8.8, "centre_eV": -1.75, "lower_mark_eV": -3.9, "upper_mark_eV": -0.6}, "Pt 5d": {"electrons_per_atom": 9.3, "centre_eV": -3.06, "lower_mark_eV": -4.1, "upper_mark_eV": -1.3}}, "states_at_the_fermi_level_per_eV_per_atom": 0.54, "mean_states_per_eV_per_atom_in_ranges_from_the_fermi_level": {"−1.5 to 0 eV": 1.02, "−0.3 to 0 eV": 0.75, "0 to 0.3 eV": 0.47, "0 to 1.5 eV": 0.53}, "shares_at_the_fermi_level_percent": {"Rh 4d": 35, "Sr 4d": 26, "Pt 5d": 17, "the rest": 22}, "states_at_the_fermi_level_per_eV_per_atom_of_its_element": {"Sr 4d": 0.27, "Rh 4d": 0.75, "Pt 5d": 0.37}}, "ground_state": {"method": "r²SCAN", "program": "our DFT code", "energy_above_hull_meV_per_atom": 76, "magnetic_order": "none"}, "notes_on_the_results": {"notes": ["Within 1.5 eV of the Fermi level the density of states, per eV and atom and averaged over about 0.1 eV, is highest (2.40) at the lower end of that range. Within 1.5 eV of the Fermi level it is lowest (0.34) at +0.65 eV."]}, "run_times": {"this_property": ["Our DFT code, r²SCAN single point with density of states, 2 runs (4 atoms, 648 k-points, 3,584-point k-mesh for the density of states): 24 to 26 s each on 16 vCPUs (AMD EPYC).", "Of these, the runs added for the analysis of the shells (methods run: r²SCAN) used 6.4 vCPU-minutes.", "Of these, the runs added for the analysis of the Fermi level (methods run: r²SCAN) used 6.9 vCPU-minutes.", "A calculation may also rest on runs that weren't added for it."]}}